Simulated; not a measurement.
{"formula": "SrHg2O2Cl2", "space_group": "P2_1/c", "property": "point defect", "of": {"defect": "Hg on Sr's site"}, "method": {"name": "r²SCAN supercell at one k-point, searched from several starting structures in PBEsol, relaxed in VASP, given its energies by single points in our DFT code, corrected for its size, and set against HSE06's band edges", "program": "VASP 6.6.1 for the supercells' structures, with our DFT code for their energies, our DFT code for the band edges and the permittivity, and pydefect 0.10.1 for the correction", "known_error": "This sort of defect wasn't checked systematically, but donors' levels deeper than 0.1 eV were 0.4 eV from measured ones on average, and anion vacancies' 0.6 eV, and localised holes were up to 0.8 eV too deep; formation energies were 0.5 eV off for Schottky and Frenkel pairs, nearly all in halides, and a like calculation of neutral oxygen vacancies was 0.8 eV off. All those tests but the oxygen vacancies' had VASP's energies for the supercells, and not our DFT code's. The cells weren't relaxed again in our DFT code, which would usually change the energies only slightly."}, "notes": ["Charges from +2 to −2 were calculated, in a supercell of 56 atoms whose images lie 10.9 Å apart. There, at one mean-value k-point, away from Γ, VASP relaxed 18 defect structures with PBEsol, and then, with r²SCAN, the best at each charge that the defect held. A relaxation stops, often at its first step in the second functional, once it is predicted to gain under 4 meV more in the first or 8 meV in the second, and that gain is counted. One that runs out of steps may have up to 50 meV left. The size correction (after Kumagai and Oba) uses a static permittivity of 9.7 to 10.9 by axis.", "The remaining notes are on the crystal's structure and ground state.", "The gap in r²SCAN is typically 20 to 30% too narrow, by our tests."], "caution": "Some of these results are doubtful; see the notes after them.", "values": {"host_band_gap_eV": 3.08, "stable_charges": null, "transition_levels": [{"charges": "+1/0", "above_valence_band_eV": 0.62, "below_conduction_band_eV": 2.46, "kind": "hole localised at the defect"}], "formation_energy_with_fermi_level_at_valence_band_top_eV": {"+2": null, "+1": 0.41, "0": 1.02, "-1": 4.33, "-2": 7.81}, "formation_energy_with_fermi_level_in_mid_gap_eV": 1.02, "growth_for_these_energies": {"chemical_potentials_from_elements_at_0_K_eV": {"Hg": 0.0, "Sr": -5.72}, "in_equilibrium_with": ["elemental Hg", "solid SrCl₂ from the Materials Project", "solid HgCl from the Materials Project"]}, "opposite_growth": {"chemical_potentials_from_elements_at_0_K_eV": {"Hg": 0.0, "Sr": -5.7}, "in_equilibrium_with": ["elemental Hg", "solid SrCl₂ from the Materials Project", "solid Sr₂HgO₂Cl₂ (structure by analogy)"], "adds_to_formation_energy_eV": 0.02}, "unpaired_electrons": {"+1": 1, "0": 0}}, "structure": {"cell": {"a": 8.297, "b": 7.103, "c": 11.597, "beta": 122.32}, "sites": [["Sr", "4e", 0.1523, 0.1236, 0.3752], ["Hg", "4e", 0.233, 0.5629, 0.6051], ["Hg", "4e", 0.397, 0.6696, 0.3658], ["O", "4e", 0.1522, 0.6827, 0.7288], ["O", "4e", 0.3266, 0.0767, 0.9972], ["Cl", "4e", 0.0924, 0.1777, 0.6273], ["Cl", "4e", 0.4572, 0.6024, 0.1137]], "relaxed_in": "r²SCAN", "starting_structure": "a calculated one from the Materials Project"}, "ground_state": {"method": "r²SCAN", "program": "our DFT code", "energy_above_hull_meV_per_atom": 0, "magnetic_order": "none"}, "notes_on_the_results": {"notes": ["Aligned by the mean electrostatic potential, HSE06's valence-band top lies 0.58 eV below r²SCAN's, and its conduction-band bottom 0.34 eV above r²SCAN's, whose gap is 2.16 eV with the supercell's settings. These values leave out spin–orbit coupling, which narrows the ground state's gap by 0.03 eV. Unless it is said below, a deep level stays put while those edges move, so its depth changes by that edge's shift.", "The formation energies and levels are from single points in our DFT code with r²SCAN, at the same k-point, on the structures that VASP relaxed: the perfect cell's and the defect's at charges of +2, 0, −1 and −2, and also as the trapped hole distorts it. The elements' energies are our DFT code's too, as the chemical potentials are. The structures, the spins, the orbitals that decide which states count and the relaxation that follows a capture are VASP's. So are r²SCAN's own gap and band edges above, and the energy by which the perfect crystal traps a carrier, which therefore compares only roughly with the energies here.", "At the level (+1/0) the hole is localised on and around one Hg (one with 2 O neighbours). Its energy is taken from the orbital that it empties, in the distorted cell with that orbital filled, since r²SCAN would spread it out, and moves with the valence-band top from r²SCAN to HSE06. In our tests holes that spread this far over their neighbours came out 0.2 to 0.3 eV too deep in a cell of the usual size. No negative state was found to be stable in the gap (though the crossing (0/−1) lies only 0.22 eV inside the conduction band).", "At a charge of 0, it has 3 O at 2.37 to 3.00 Å and 4 Cl at 2.70 to 3.14 Å, where Sr had 3 O at 2.54 to 2.76 Å and 5 Cl at 2.94 to 3.24 Å (of which 1 Cl is now 3.60 Å away). At a charge of +1 the defect has the localised hole. 31% of its orbital is on one Hg, with 36% in all on two Cl and 22% in all on two O nearby. The Hg's 2 bonds to O, of 2.07 Å, lengthen by 0.02 Å. Of the atoms that hold it, one Cl and one Hg close from 3.16 to 2.61 Å.", "At a charge of +2 it or the atoms near it can rearrange, but the best such structure that was found didn't come out stable: it has 2 O at 2.23 to 2.68 Å and 3 Cl at 2.47 to 3.18 Å, where Sr had 3 O at 2.54 to 2.76 Å and 5 Cl at 2.94 to 3.24 Å (of which 1 O is now 3.37 Å away and 2 Cl are now 3.59 to 3.68 Å away), and 2 O atoms have moved 0.9 Å off their sites, and two O have formed a bond of 1.51 Å.", "By these energies the crystal can't form from Cl₂ and O₂ at 1000 K and 1 bar (−1.20 eV for Cl and −1.10 eV for O), so the growth that needs the least of those gases is taken, whether or not it is the best.", "The following capture's numbers are only for information, and aren't settled, since the carrier is loosely trapped, and in GaN such a one's emission came out 0.8 eV too low. At a charge of +1 the defect can capture an electron from the conduction-band bottom, which frees 2.47 eV. The atoms then move, by 8.1 amu^½ Å in mass-weighted distance, and give 1.02 eV to phonons, so the emission peaks at 1.45 eV. Of that relaxation, 0.27 eV is the correction for the cell's size, mostly for the ions' polarisation beyond it. The motion and its forces are only those within the cell. By the forces that set off that motion, the phonons' mean energy is 29 meV, and so the Huang–Rhys factor is 36. That makes the band 0.40 eV wide at half its height in the cold, and 0.57 eV at 300 K. The two states' parabolas cross 0.52 eV up, which is the classical barrier to capture without light. Any error in HSE06's gap passes into these energies.", "By this method a hole also traps itself in the perfect crystal, by 0.36 eV, so no more than the rest of its depth binds it to the defect.", "At a charge of −1 and −2, where it isn't stable, the last carriers may be the band's own, which only so small a cell holds near the defect. An electron that might trap itself beside it wasn't sought. Only the nearest neighbours are listed, so longer bonds may be left out. HSE06 often makes so wide a gap too narrow, by a few tenths of an eV or, in the widest, by over 2 eV, so levels may lie further from one edge or both than is given, and one just inside the true gap may be missed. The edges' error also passes into the formation energies of charged states, and of those with a shallow or localised carrier.", "At one or more charges, the potentials at the distant atoms, on which the correction for the supercell's size is aligned, disagree among themselves. So that correction is unusually uncertain there, and the values that it's likeliest to spoil aren't given.", "With two or more holes, this defect may have a lower structure than the search found, since the atoms around it can then bond or move in more ways than were tried. So the values that this is likeliest to change aren't given, and the others are for the structures that were found."]}, "run_times": {"this_property": ["Our DFT code, r²SCAN single point (28 atoms, 18 k-points): 21 s on 4 vCPUs (Intel Xeon).", "Our DFT code, HSE06 single point with band energies (28 atoms, 18 k-points, bands at 1 k-point): 3.6 min on 32 vCPUs (Intel Xeon).", "Our DFT code, r²SCAN single point with band energies (28 atoms, 36 k-points, bands at 4 k-points): 13 s on 16 vCPUs (AMD EPYC).", "Our DFT code, r²SCAN DFPT Γ-point phonons, permittivity and Born charges with their ground state (28 atoms, 36 k-points, further k-points of its own for the field's response): 4.4 min on 16 vCPUs (Intel Xeon).", "pydefect, finite-size charge corrections, 27 runs: 2 to 5 s each on 4 vCPUs (AMD EPYC), summing to 72 s.", "Our DFT code, r²SCAN single point, 6 runs (56 atoms, 1 k-point): from 22 s (charged cell) to 49 s on 4 vCPUs (Intel Xeon), summing to 3.8 min.", "Our DFT code, r²SCAN single point with band energies (28 atoms, 36 k-points, bands at 12 k-points): 39 s on 4 vCPUs (Intel Xeon).", "Its runs, timed or not, include those on the perfect crystal, and any on an element, but not those behind its hull of competing phases."]}}